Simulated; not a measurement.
{"series": "On surfaces of AlF₃, a metal atom takes 2 CF₃COO in exchange for the surface's halide", "what_changes": "the face or the site", "about": "These values are gathered from the members' own records, and the series may have further members that aren't given here. A pair of members is compared in the methods that have both. The methods disagree on it if two put it in opposite orders, each by more than any stated margin, and it's otherwise too close to tell if one is within that margin. Signs are counted likewise. A percentage is null where the mean size is within the margin. Agreement between methods doesn't show that they're right.", "quantities": [{"quantity": "the energy to take up the last ligand from its acid, in eV", "methods_and_checks": ["A model of a step in thermal atomic layer etching. Materials and reagents are varied systematically, so this pair needn't be a known or workable etch. Each value is the energy of its equation's right side less the left, so a large positive one is a very unfavourable step. What isn't in square brackets is a gas. Each gas is the one written molecule, though some would condense or form dimers, as those of Al and Ga do strongly. Plane-wave PAW DFT, with no zero-point terms. Learned potentials proposed the structures, r²SCAN+rVV10 converged them, and any other method is a single point on those. RPBE has no dispersion term, so can put a state that dispersion binds, as it does a large adsorbed molecule, far too high. This sort missed our check against the temperatures at which chlorosilanes and TiCl₄ begin to etch fluoride powders, which tests only an order. Over 17 cases, the energy of an atom's whole removal from one flat face in r²SCAN+rVV10 put 28 of 38 like pairs (74%) in the measured order, where the mark was 75% and chance gives 50%. Those cases rest on seven slabs, and no other ligand or sort of surface was tested. With two or more ligands on the atom, one search alone can miss a far lower form. "], "members": [{"member": "α-AlF₃(01-12) at its fivefold site", "note": "[Al with 1 CF₃COO] + CF₃COOH → [Al with 2 CF₃COO] + HF. By a learned potential, the surface with 2 CF₃COO on its Al atom and 2 F fewer is metastable by about 1.4 eV.", "r²SCAN+rVV10": 0.22, "HSE06-D3(BJ)": 0.52, "rev-vdW-DF2": 0.38, "RPBE": 1.37, "ωB97M-V": 0.19}, {"member": "α-AlF₃(01-12) at its sixfold site", "note": "[Al with 1 CF₃COO] + CF₃COOH → [Al with 2 CF₃COO] + HF. By a learned potential, the surface with 2 CF₃COO on its Al atom and 2 F fewer is metastable by about 1.1 eV.", "r²SCAN+rVV10": -0.09, "HSE06-D3(BJ)": 0.11, "rev-vdW-DF2": 0.1, "RPBE": 0.96, "ωB97M-V": -0.1}, {"member": "α-AlF₃(01-12) with one added AlF₃ unit", "note": "[Al with 1 CF₃COO] + CF₃COOH → [Al with 2 CF₃COO] + HF. With 1 CF₃COO, the Al atom has moved 4.6 Å from its site. By a learned potential, the surface with 1 CF₃COO on its Al atom and 1 F fewer is metastable by about 0.6 eV.", "r²SCAN+rVV10": -0.61, "HSE06-D3(BJ)": -0.39, "rev-vdW-DF2": -0.36, "RPBE": 0.48, "ωB97M-V": -0.57}], "agreement": {"margin": 0.03, "all methods but RPBE": {"on_each_member's_sign": {"agree": 2, "disagree": 1}, "on_each_pair's_order": {"agree": 3, "disagree": 0}}, "all methods": {"on_each_member's_sign": {"agree": 1, "disagree": 2}, "on_each_pair's_order": {"agree": 3, "disagree": 0}}, "HSE06-D3(BJ) against r²SCAN+rVV10": {"on_each_member's_sign": {"agree": 2, "disagree": 1}, "on_each_pair's_order": {"agree": 3, "disagree": 0}, "mean_difference": 0.24, "mean_absolute_difference_as_percent_of_the_mean_size": 78.3, "mean_absolute_difference_in_changes_between_members_as_percent_of_their_mean_size": 12.0}, "rev-vdW-DF2 against r²SCAN+rVV10": {"on_each_member's_sign": {"agree": 2, "disagree": 1}, "on_each_pair's_order": {"agree": 3, "disagree": 0}, "mean_difference": 0.2, "mean_absolute_difference_as_percent_of_the_mean_size": 65.2, "mean_absolute_difference_in_changes_between_members_as_percent_of_their_mean_size": 10.8}, "ωB97M-V against r²SCAN+rVV10": {"on_each_member's_sign": {"agree": 3, "disagree": 0}, "on_each_pair's_order": {"agree": 3, "disagree": 0}, "mean_difference": 0.0, "mean_absolute_difference_as_percent_of_the_mean_size": 8.7, "mean_absolute_difference_in_changes_between_members_as_percent_of_their_mean_size": 8.4}, "RPBE against r²SCAN+rVV10": {"on_each_member's_sign": {"agree": 1, "disagree": 2}, "on_each_pair's_order": {"agree": 3, "disagree": 0}, "mean_difference": 1.1, "mean_absolute_difference_as_percent_of_the_mean_size": 357.6, "mean_absolute_difference_in_changes_between_members_as_percent_of_their_mean_size": 12.0}}}, {"quantity": "the energy for the atom to leave with its ligands, in eV", "methods_and_checks": ["A model of a step in thermal atomic layer etching. Materials and reagents are varied systematically, so this pair needn't be a known or workable etch. Each value is the energy of its equation's right side less the left, so a large positive one is a very unfavourable step. What isn't in square brackets is a gas. Each gas is the one written molecule, though some would condense or form dimers, as those of Al and Ga do strongly. Plane-wave PAW DFT, with no zero-point terms. Learned potentials proposed the structures, r²SCAN+rVV10 converged them, and any other method is a single point on those. RPBE has no dispersion term, so can put a state that dispersion binds, as it does a large adsorbed molecule, far too high. This sort missed our check against the temperatures at which chlorosilanes and TiCl₄ begin to etch fluoride powders, which tests only an order. Over 17 cases, the energy of an atom's whole removal from one flat face in r²SCAN+rVV10 put 28 of 38 like pairs (74%) in the measured order, where the mark was 75% and chance gives 50%. Those cases rest on seven slabs, and no other ligand or sort of surface was tested. With two or more ligands on the atom, one search alone can miss a far lower form. "], "members": [{"member": "α-AlF₃(01-12) at its fivefold site", "note": "[Al with 2 CF₃COO] → [vacancy] + AlF(CF₃COO)₂. By a learned potential, the surface with 2 CF₃COO on its Al atom and 2 F fewer is metastable by about 1.4 eV. In r²SCAN+rVV10 the vacancy can heal by 0.7 eV.", "r²SCAN+rVV10": 6.45, "HSE06-D3(BJ)": 5.64, "rev-vdW-DF2": 5.33, "RPBE": 2.45, "ωB97M-V": 6.3}, {"member": "α-AlF₃(01-12) at its sixfold site", "note": "[Al with 2 CF₃COO] → [vacancy] + AlF(CF₃COO)₂. By a learned potential, the surface with 2 CF₃COO on its Al atom and 2 F fewer is metastable by about 1.1 eV. In r²SCAN+rVV10 the vacancy can heal by 0.8 eV.", "r²SCAN+rVV10": 6.83, "HSE06-D3(BJ)": 6.11, "rev-vdW-DF2": 5.68, "RPBE": 2.95, "ωB97M-V": 6.64}, {"member": "α-AlF₃(01-12) with one added AlF₃ unit", "note": "[Al with 2 CF₃COO] → [vacancy] + AlF(CF₃COO)₂.", "r²SCAN+rVV10": 4.54, "HSE06-D3(BJ)": 4.0, "rev-vdW-DF2": 3.76, "RPBE": 1.68, "ωB97M-V": 4.39}], "agreement": {"margin": 0.03, "all methods but RPBE": {"on_each_member's_sign": {"agree": 3, "disagree": 0}, "on_each_pair's_order": {"agree": 3, "disagree": 0}}, "all methods": {"on_each_member's_sign": {"agree": 3, "disagree": 0}, "on_each_pair's_order": {"agree": 3, "disagree": 0}}, "HSE06-D3(BJ) against r²SCAN+rVV10": {"on_each_member's_sign": {"agree": 3, "disagree": 0}, "on_each_pair's_order": {"agree": 3, "disagree": 0}, "mean_difference": -0.69, "mean_absolute_difference_as_percent_of_the_mean_size": 11.6, "mean_absolute_difference_in_changes_between_members_as_percent_of_their_mean_size": 11.8}, "rev-vdW-DF2 against r²SCAN+rVV10": {"on_each_member's_sign": {"agree": 3, "disagree": 0}, "on_each_pair's_order": {"agree": 3, "disagree": 0}, "mean_difference": -1.02, "mean_absolute_difference_as_percent_of_the_mean_size": 17.1, "mean_absolute_difference_in_changes_between_members_as_percent_of_their_mean_size": 16.2}, "ωB97M-V against r²SCAN+rVV10": {"on_each_member's_sign": {"agree": 3, "disagree": 0}, "on_each_pair's_order": {"agree": 3, "disagree": 0}, "mean_difference": -0.163, "mean_absolute_difference_as_percent_of_the_mean_size": 2.7, "mean_absolute_difference_in_changes_between_members_as_percent_of_their_mean_size": 1.7}, "RPBE against r²SCAN+rVV10": {"on_each_member's_sign": {"agree": 3, "disagree": 0}, "on_each_pair's_order": {"agree": 3, "disagree": 0}, "mean_difference": -3.58, "mean_absolute_difference_as_percent_of_the_mean_size": 60.3, "mean_absolute_difference_in_changes_between_members_as_percent_of_their_mean_size": 49.8}}}, {"quantity": "the energy of the whole removal from this site, in eV", "methods_and_checks": ["A model of a step in thermal atomic layer etching. Materials and reagents are varied systematically, so this pair needn't be a known or workable etch. Each value is the energy of its equation's right side less the left, so a large positive one is a very unfavourable step. What isn't in square brackets is a gas. Each gas is the one written molecule, though some would condense or form dimers, as those of Al and Ga do strongly. Plane-wave PAW DFT, with no zero-point terms. Learned potentials proposed the structures, r²SCAN+rVV10 converged them, and any other method is a single point on those. RPBE has no dispersion term, so can put a state that dispersion binds, as it does a large adsorbed molecule, far too high. This sort missed our check against the temperatures at which chlorosilanes and TiCl₄ begin to etch fluoride powders, which tests only an order. Over 17 cases, the energy of an atom's whole removal from one flat face in r²SCAN+rVV10 put 28 of 38 like pairs (74%) in the measured order, where the mark was 75% and chance gives 50%. Those cases rest on seven slabs, and no other ligand or sort of surface was tested. With two or more ligands on the atom, one search alone can miss a far lower form. "], "members": [{"member": "α-AlF₃(01-12) at its fivefold site", "note": "[surface] + 2 CF₃COOH → [vacancy] + AlF(CF₃COO)₂ + 2 HF. In r²SCAN+rVV10 the vacancy can heal by 0.7 eV.", "r²SCAN+rVV10": 5.61, "HSE06-D3(BJ)": 5.16, "rev-vdW-DF2": 4.8, "RPBE": 3.46, "ωB97M-V": 5.41}, {"member": "α-AlF₃(01-12) at its sixfold site", "note": "[surface] + 2 CF₃COOH → [vacancy] + AlF(CF₃COO)₂ + 2 HF. In r²SCAN+rVV10 the vacancy can heal by 0.8 eV.", "r²SCAN+rVV10": 5.67, "HSE06-D3(BJ)": 5.23, "rev-vdW-DF2": 4.86, "RPBE": 3.54, "ωB97M-V": 5.47}, {"member": "α-AlF₃(01-12) with one added AlF₃ unit", "note": "[surface] + 2 CF₃COOH → [vacancy] + AlF(CF₃COO)₂ + 2 HF.", "r²SCAN+rVV10": 3.42, "HSE06-D3(BJ)": 3.12, "rev-vdW-DF2": 2.9, "RPBE": 2.04, "ωB97M-V": 3.26}], "agreement": {"margin": 0.03, "all methods but RPBE": {"on_each_member's_sign": {"agree": 3, "disagree": 0}, "on_each_pair's_order": {"agree": 3, "disagree": 0}}, "all methods": {"on_each_member's_sign": {"agree": 3, "disagree": 0}, "on_each_pair's_order": {"agree": 3, "disagree": 0}}, "HSE06-D3(BJ) against r²SCAN+rVV10": {"on_each_member's_sign": {"agree": 3, "disagree": 0}, "on_each_pair's_order": {"agree": 3, "disagree": 0}, "mean_difference": -0.397, "mean_absolute_difference_as_percent_of_the_mean_size": 8.1, "mean_absolute_difference_in_changes_between_members_as_percent_of_their_mean_size": 6.7}, "rev-vdW-DF2 against r²SCAN+rVV10": {"on_each_member's_sign": {"agree": 3, "disagree": 0}, "on_each_pair's_order": {"agree": 3, "disagree": 0}, "mean_difference": -0.713, "mean_absolute_difference_as_percent_of_the_mean_size": 14.6, "mean_absolute_difference_in_changes_between_members_as_percent_of_their_mean_size": 12.9}, "ωB97M-V against r²SCAN+rVV10": {"on_each_member's_sign": {"agree": 3, "disagree": 0}, "on_each_pair's_order": {"agree": 3, "disagree": 0}, "mean_difference": -0.187, "mean_absolute_difference_as_percent_of_the_mean_size": 3.8, "mean_absolute_difference_in_changes_between_members_as_percent_of_their_mean_size": 1.8}, "RPBE against r²SCAN+rVV10": {"on_each_member's_sign": {"agree": 3, "disagree": 0}, "on_each_pair's_order": {"agree": 3, "disagree": 0}, "mean_difference": -1.89, "mean_absolute_difference_as_percent_of_the_mean_size": 38.5, "mean_absolute_difference_in_changes_between_members_as_percent_of_their_mean_size": 34.2}}}]}